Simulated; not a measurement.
{"formula": "La2FeGeO6", "space_group": "P-1", "property": "band gap", "method": {"name": "HSE06, without phonons or spin–orbit coupling", "program": "dft", "known_error": "In our tests on 44 magnetic insulators of 3d metals, HSE06 missed the measured gap, mostly an edge of absorption, by 0.7 eV on average, and was usually too wide."}, "notes": ["Whether the gap is direct is judged in the zone of the magnetic cell, which is twice as large as the crystal's primitive cell and folds its bands.", "Excitations within a partly filled d shell can absorb light far below this gap.", "The remaining notes are on the crystal's structure and ground state.", "r²SCAN+U can choose the wrong magnetic order, or give one to a crystal that really has none.", "With a U, an order of the d orbitals can distort a crystal far more than it really does."], "caution": "The crystal's structure or ground state is in some doubt; see the notes after the results.", "structure": {"cell": {"a": 5.465, "b": 5.482, "c": 5.528, "alpha": 61.04, "beta": 61.32, "gamma": 62.14}, "sites": [["La", "2i", 0.2471, 0.254, 0.2508], ["Fe", "1a", 0, 0, 0], ["Ge", "1h", 0.5, 0.5, 0.5], ["O", "2i", 0.1965, 0.3205, 0.7311], ["O", "2i", 0.2572, 0.8053, 0.6619], ["O", "2i", 0.3405, 0.7145, 0.1913]], "relaxed_in": "r²SCAN+U (U = 2.5 eV on Fe)", "starting_structure": "a calculated one from the Alexandria database"}, "values": {"band_gap_eV": 3.57, "gap_type": "indirect", "least_direct_gap_eV": 3.7, "sizes_of_the_largest_moments_within_atomic_spheres_μB": {"Fe": 3.41}}, "ground_state": {"method": "r²SCAN+U", "program": "dft", "energy_above_hull_meV_per_atom": 8, "band_gap_eV": 2.88, "magnetic_order": "antiferromagnetic"}, "notes_on_the_results": {"notes": ["The remaining notes are on the crystal's structure and ground state.", "The crystal's relaxation began in space group R-3 with 10 atoms in the primitive cell, and didn't keep that symmetry.", "The lowest calculated mixture of competing phases rests on the fitted energy of Fe, with which that metal's compounds are usually off by 0.1 eV for each of its atoms, and seldom by over 0.3. Alloys and other metal-rich compounds of Fe are left out in r²SCAN+U, and one of them might lower the mixture."]}, "run_times": {"this_property": ["HSE06 single point with band energies (20 atoms, 36 k-points, bands at 9 k-points, spin-polarised): 89 s on 16 vCPUs (AMD EPYC)."]}}